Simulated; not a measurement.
{"formula": "Cs2AgInCl6", "space_group": "Fm-3m", "property": "Seebeck coefficient against doping and temperature", "of": {"carriers": "electrons"}, "method": {"name": "Boltzmann equation at a constant relaxation time, on HSE06's bands with spin–orbit coupling, as our own script fitted them to its levels and r²SCAN's", "program": "The DFT code and BoltzTraP2 26.3.1", "known_error": "In our only tests with gaps over 1 eV in r²SCAN, on three oxides and TiCoSb, whose gaps reach 2.2 eV, it fell short of all 14 measured coefficients, typically by a third."}, "notes": ["BoltzTraP2 interpolated the bands from 98 k-points that symmetry leaves distinct, and misses further points near the edges by about 2 meV.", "Each mass is that of one parabolic band with as many electrons and the same conductivity or Seebeck coefficient.", "While one sign of carrier conducts, the coefficient depends on how the relaxation time changes with energy, and not on its length. The second set of values has scattering in proportion to the density of states, which in doped crystals missed measurements by more, nearly always falling short, and sometimes had the wrong sign.", "The highest power factor is sought among the dopings of 10¹⁷ to 10²¹ per cm³ that give the coefficient the carriers' own sign, and leave the Fermi level within 0.5 eV of the gap.", "Doping only moves the Fermi level in the static crystal's bands, which is crude at 10²¹ per cm³. Phonon drag and polarons are left out, and whether the crystal can be so doped or so heated isn't calculated.", "The remaining notes are on the crystal's structure and ground state.", "r²SCAN+rVV10 puts Cu's and Ag's filled d levels too high, so such a compound's gap is typically 1 to 2 eV too narrow, and can close."], "caution": "Some of these results are doubtful; see the notes after them.", "values": {"net_doping_per_cm3": [1e+18, 1e+19, 1e+20, 1e+21], "seebeck_coefficient_microvolt_per_K": {"300 K": [-337, -154, -42, null], "600 K": [-426, -234, -81, null], "900 K": [-480, -285, -115, null]}, "seebeck_coefficient_with_scattering_by_density_of_states_microvolt_per_K": {"300 K": [-289, -117, -25, null], "600 K": [-378, -190, -52, null], "900 K": [-430, -237, -77, null]}, "conductivity_over_relaxation_time_1e18_per_ohm_m_s": {"300 K": [0.094, 0.93, 8.8, null], "600 K": [0.092, 0.92, 8.7, null], "900 K": [0.09, 0.89, 8.6, null]}, "fermi_level_above_the_conduction_band_bottom_eV": {"300 K": [-0.03, 0.05, 0.25, null], "600 K": [-0.12, 0.01, 0.25, null], "900 K": [-0.24, -0.05, 0.23, null]}, "conductivity_mass_in_electron_masses": {"300 K": [0.3, 0.3, 0.32, null], "600 K": [0.31, 0.31, 0.32, null], "900 K": [0.31, 0.31, 0.33, null]}, "seebeck_mass_in_electron_masses": {"300 K": [0.29, 0.3, 0.3, null], "600 K": [0.3, 0.3, 0.3, null], "900 K": [0.3, 0.3, 0.31, null]}, "highest_power_factor_over_relaxation_time_1e10_W_per_m_K2_s": {"300 K": 2.3, "600 K": 6.3, "900 K": 11}, "doping_at_that_power_factor_per_cm3": {"300 K": 1e+19, "600 K": 4e+19, "900 K": 7e+19}, "seebeck_coefficient_at_that_power_factor_microvolt_per_K": {"300 K": -131, "600 K": -133, "900 K": -134}, "gap_of_these_bands_eV": 2.35}, "structure": {"cell": {"a": 10.423}, "sites": [["Cs", "8c", 0.25, 0.25, 0.25], ["Ag", "4a", 0, 0, 0], ["In", "4b", 0.5, 0.5, 0.5], ["Cl", "24e", 0.2576, 0, 0]], "relaxed_in": "r²SCAN+rVV10", "starting_structure": "a measured one from the Crystallography Open Database"}, "ground_state": {"method": "r²SCAN+rVV10", "program": "dft", "energy_above_hull_meV_per_atom": 0, "magnetic_order": "none"}, "notes_on_the_results": {"notes": ["The bands are r²SCAN's, corrected by a fit to HSE06's own levels at 39 k-points. Near the edges the fit misses a point that is left out of it by about 1 meV, on average.", "The bands have a gap of 2.35 eV, against a gap of 1.54 eV in r²SCAN with spin–orbit coupling.", "Within 0.3 eV of their bottom, the conduction bands have minima at Γ (one valley).", "A null Seebeck coefficient at one doping is where the Fermi level would lie over 0.5 eV beyond the gap, which wasn't calculated."]}, "run_times": {"this_property": ["r²SCAN single point, 2 runs (10 atoms): 6 s (3×3×3 k-mesh) and 8 s (5×5×5 k-mesh) on 4 vCPUs (Intel Xeon).", "r²SCAN single point with band energies, 2 runs (10 atoms, 3×3×3 k-mesh): 5 s (bands at 2 k-points) and 8 s (bands at 20 k-points) on 4 vCPUs.", "r²SCAN+SOC single point with band energies, 2 runs (10 atoms, 3×3×3 k-mesh): 13 s (bands at 3 k-points) and 19 s (bands at 10 k-points) on 4 vCPUs (Intel Xeon).", "r²SCAN+SOC single point with band energies, 2 runs (10 atoms, 3×3×3 k-mesh): 13 s (bands at 58 k-points) and 14 s (bands at 64 k-points) on 16 vCPUs (AMD EPYC).", "Gaussian-process model of a hybrid's correction to the bands, 3 runs: 1 s each on 4 vCPUs (AMD EPYC), summing to 3 s.", "HSE06+SOC single point with band energies, 2 runs (10 atoms, 16 k-points, light settings): 81 s (bands at 16 k-points) and 3.0 min (bands at 20 k-points) on 16 vCPUs.", "BoltzTraP2, band interpolation and Boltzmann transport (10 atoms, 6 bands, 98 irreducible k-points): 4 s on 4 vCPUs (AMD EPYC).", "BoltzTraP2, band interpolation and search for valleys (10 atoms, 6 bands, 98 irreducible k-points): 2 s on 4 vCPUs (AMD EPYC).", "Together these used 82 vCPU-minutes."]}}